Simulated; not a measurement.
{"formula": "BaRh4O8", "space_group": "R-3m", "property": "relaxed structure and formation energy", "method": {"name": "r²SCAN", "program": "dft", "known_error": "On oxides and halides in our tests, it missed measured formation enthalpies by 0.07 eV per atom and volumes by 1% on average. Its competing phases and elements may have used any of our builds. Put on one zero, their energies agreed within 0.13 meV per atom in nine of ten, but about one magnetic run in fifty ended in another state."}, "notes": ["A learned potential took the relaxation's first steps, and DFT finished it. No distortion of lower symmetry was looked for, except any that an order of spins or orbitals brings, so the crystal may be unstable against one.", "The hull is built from a list of measured and predicted phases of these elements, in the same method. Most of those were relaxed by a learned potential and then loosely by DFT, which in a few left the potential's cell as it was.", "In our tests the cohesive energies of 22 transition metals missed by 0.4 eV per atom on average, and a compound carries its elements' errors in proportion.", "The states at the Fermi level are averaged over about 0.1 eV.", "A label such as Rh1 counts that element's sites, in the structure's order.", "The formation energy is relative to bcc Ba, fcc Rh and O₂ molecules.", "Our list of phases has no other structure of this formula, so none was compared.", "Without a U, r²SCAN can turn an insulating oxide or halide with moments into a metal.", "r²SCAN can give a metal moments that are too large, or that the real one lacks, and can choose the wrong order."], "caution": "Some of these results are doubtful; see the notes after them.", "structure": {"cell": {"a": 6.131, "c": 18.284}, "sites": [["Ba", "3a", 0, 0, 0], ["Rh", "3b", 0, 0, 0.5], ["Rh", "9d", 0.5, 0, 0.5], ["O", "6c", 0, 0, 0.2169], ["O", "18h", 0.1658, 0.8342, 0.5542]], "relaxed_in": "r²SCAN", "before_relaxation": {"source": "a calculated one from the Alexandria database", "space_group": "R-3m", "cell": {"a": 6.239, "c": 18.368}, "sites": [["Ba", "3a", 0, 0, 0], ["Rh", "3b", 0, 0, 0.5], ["Rh", "9d", 0.5, 0, 0.5], ["O", "6c", 0, 0, 0.2165], ["O", "18h", 0.1657, 0.8343, 0.5543]]}}, "values": {"formation_energy_eV_per_atom": -1.278, "energy_above_hull_meV_per_atom": 61, "cohesive_energy_eV_per_atom": 4.86, "band_gap_eV": 0.0, "states_at_fermi_level_per_eV_per_atom": 0.33, "unenhanced_sommerfeld_coefficient_mJ_per_K2_per_mol_of_atoms": 0.78, "density_g_per_cm3": 5.67, "volume_Å3_per_atom": 15.26, "magnetic_order": "ferrimagnetic", "kind_of_order_is_decided_in_this_method": false, "net_moment_μB_per_formula_unit": 0.04, "dimensions_of_bonding": 3, "is_polar": false, "nearest_neighbours_Å": {"Rh–O": 1.99, "Ba–O": 2.72}, "neighbours": {"Ba": "6 O at 2.72 Å", "Rh1": "6 O at 2.02 Å [RhO₆ octahedron, angles 82 to 98°]", "Rh2": "6 O (2 at 1.99 and 4 at 2.03 Å) [RhO₆ octahedron, angles 81 to 99°]", "O1": "3 Rh at 1.99 Å", "O2": "3 Rh (1 at 2.02 and 2 at 2.03 Å) and 1 Ba at 2.72 Å"}, "shortest_distances_of_other_pairs_Å": {"Rh–Rh": 3.07, "Ba–Rh": 3.52}, "lowest_mixture_of_other_formulas": [{"formula": "Ba3Rh14O28", "space_group": "P-1", "share_of_atoms": 0.923, "formation_energy_eV_per_atom": -1.303, "structure_is_from": "the Materials Project"}, {"formula": "Ba9Rh8O24", "space_group": "R-3c", "share_of_atoms": 0.07, "formation_energy_eV_per_atom": -1.952, "structure_is_from": "the Materials Project"}, {"formula": "Rh", "share_of_atoms": 0.007}], "energy_above_that_mixture_meV_per_atom": 61}, "notes_on_the_results": {"notes": ["Through its 6 O, Ba shares edges with 6 Rh, and corners with 6 Rh. Through its 6 O, Rh1 shares edges with 6 Rh, and corners with 6 Ba. Through its 6 O, Rh2 shares edges with 2 Ba and 6 Rh.", "The relaxed crystal is itself among the listed phases, one from Alexandria.", "The magnetic order is undecided, since the lowest states are too close to rank with confidence."]}, "run_times": {"relaxation_and_ground_state": ["The learned potential PET-MAD, first guess at the structure, which DFT may not use (13 atoms): 25 s on 4 vCPUs (Intel Xeon).", "r²SCAN single point, 5 runs (13 atoms): from 8 s (196 k-points, light settings) to 20 s (8×8×8 k-mesh) on 4 vCPUs, summing to 68 s.", "r²SCAN single point, 11 runs (spin-polarised): from 8 s (13 atoms, 196 k-points, light settings) to 46 s (26 atoms, 256 k-points) on 16 vCPUs (AMD EPYC), summing to 3.7 min.", "r²SCAN relaxation, 3 runs (13 atoms, spin-polarised, 4 steps): from 16 s (200 k-points) to 44 s (8×8×8 k-mesh) on 16 vCPUs (AMD EPYC), summing to 76 s.", "r²SCAN single point with band energies (13 atoms, 8×8×8 k-mesh, bands at 334 k-points, spin-polarised): 38 s on 16 vCPUs (AMD EPYC).", "Together these used 96 vCPU-minutes."]}}